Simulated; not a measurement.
{"formula": "Mg3Se2S", "space_group": "Cc", "property": "electronic permittivity and Born charges", "method": {"name": "HSE06 perturbation theory, with the ions held, on the structure from r²SCAN+rVV10", "program": "dft", "known_error": "In our tests of HSE06 on 19 crystals without moments, the electronic permittivity was typically 2% from the measured one, and at worst 35% too low."}, "notes": ["Those differ slightly, which adds to the error of any difference between the runs, and can by itself fail a check.", "The indices and the reflectance, at normal incidence, hold well below the gap and above the vibrations, and the polarisability is by Clausius and Mossotti's relation. A single permittivity is a mean over directions, and the single index and the reflectance follow from the mean electronic permittivity. The principal indices are listed lowest first, and the birefringence is their spread.", "Tensors have x along a and y in the plane of a and b, and a Born tensor is that of the atom at its site's listed position, with a row for each direction of the field. An element's sites are numbered in the structure's order.", "The structure's stability wasn't tested in HSE06.", "The remaining notes are on the crystal's structure and ground state.", "The gap in r²SCAN+rVV10 is typically 20 to 30% too narrow, by our tests."], "caution": "Some of these results are doubtful; see the notes after them.", "structure": {"cell": {"a": 7.143, "b": 12.379, "c": 7.138, "beta": 109.4}, "sites": [["Mg", "4a", 0, 0.0774, 0], ["Mg", "4a", 0.0032, 0.2436, 0.5133], ["Mg", "4a", 0.0176, 0.4162, 0.0138], ["Se", "4a", 0.3811, 0.0839, 0.1337], ["Se", "4a", 0.3824, 0.2525, 0.6336], ["S", "4a", 0.3818, 0.4186, 0.1342]], "relaxed_in": "r²SCAN+rVV10", "starting_structure": "a calculated one from the Alexandria database"}, "values": {"electronic_permittivity": 4.1, "refractive_index": 2.02, "principal_refractive_indices": [2.023, 2.024, 2.024], "birefringence": 0.001, "reflectance_below_the_gap": 0.115, "electronic_polarisability_Å3_per_formula_unit": 18.0, "electronic_permittivity_tensor": [[4.09, 0, 0], [0, 4.09, 0], [0, 0, 4.1]], "born_charges_e": [{"site": "Mg1", "mean": 1.93, "tensor": [[1.95, -0.02, 0.01], [-0.02, 1.93, 0.01], [0.01, 0.03, 1.9]]}, {"site": "Mg2", "mean": 1.89, "tensor": [[1.9, -0.01, 0], [-0.02, 1.87, 0], [0, 0.02, 1.9]]}, {"site": "Mg3", "mean": 1.89, "tensor": [[1.86, 0.01, -0.01], [-0.01, 1.91, 0], [-0.01, 0, 1.9]]}, {"site": "Se1", "mean": -1.85, "tensor": [[-1.82, -0.02, -0.01], [0.01, -1.87, 0], [-0.01, 0, -1.85]]}, {"site": "Se2", "mean": -1.85, "tensor": [[-1.86, -0.02, 0], [0.01, -1.83, 0.01], [0, -0.02, -1.85]]}, {"site": "S", "mean": -2.01, "tensor": [[-2.03, 0, 0], [0, -2.02, 0.01], [0, -0.01, -1.99]]}]}, "ground_state": {"method": "r²SCAN+rVV10", "program": "dft", "energy_above_hull_meV_per_atom": 39, "magnetic_order": "none"}, "notes_on_the_results": {"notes": ["The field's k-mesh was a little too coarse. So HSE06's response is corrected by two thirds of the change that r²SCAN shows from that mesh to a converged one, since HSE06's electronic permittivity changed by about that share in our tests. Uncorrected, the mean electronic permittivity is 4.08."]}, "run_times": {"this_property": ["HSE06 single point (12 atoms, 8 k-points): 15 s on 16 vCPUs (AMD EPYC).", "HSE06 DFPT permittivity and Born charges with their ground state (12 atoms, 8 k-points): 6.2 min on 16 vCPUs (AMD EPYC).", "HSE06 DFPT permittivity and Born charges with their ground state (12 atoms, 36 k-points): 12 min on 32 vCPUs (AMD EPYC).", "r²SCAN DFPT permittivity and Born charges with their ground state (12 atoms, 8 k-points): 96 s on 4 vCPUs (AMD EPYC).", "r²SCAN DFPT permittivity and Born charges with their ground state (12 atoms, 36 k-points): 83 s on 16 vCPUs (AMD EPYC).", "r²SCAN DFPT permittivity and Born charges with their ground state (12 atoms, 36 k-points, further k-points of its own for the field's response): 87 s on 4 vCPUs (Intel Xeon Platinum 8259CL).", "Together these used 8.5 vCPU-hours."]}}